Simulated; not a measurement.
{"formula": "SmPdHg", "space_group": "P-62m", "property": "plasma frequency and Fermi velocity", "method": {"name": "r²SCAN", "program": "Our DFT code and BoltzTraP2 26.3.1", "known_error": "In our tests on 28 metals, its plasma frequencies missed the measured ones by 13% in the median and were mostly too high, most of all in the magnets Fe and FeSn, at 1.7 and 2.6 times the measured."}, "notes": ["BoltzTraP2 interpolated the bands from 247 irreducible k-points. The sums over the Fermi surface are at 300 K, without spin–orbit coupling. The plasma frequency is Drude's, unscreened. All electrons are taken to have one mean free path λ, which isn't calculated. Correlations that make electrons heavier are left out.", "The remaining notes are on the crystal's structure and ground state.", "Sm is calculated as trivalent, with its 4f electrons held in the core, so their moment and levels are left out. Its PAW file is pslibrary's, regenerated with an added f projector that was set by agreement with VASP.", "The ground state's values with spin–orbit coupling are our DFT code's without it, plus the changes that VASP finds in r²SCAN, since our DFT code can't add it with our PAW files that hold 4f electrons in the core."], "structure": {"cell": {"a": 7.736, "c": 3.842}, "sites": [["Sm", "3f", 0.3972, 0, 0], ["Pd", "1a", 0, 0, 0], ["Pd", "2d", "1/3", "2/3", 0.5], ["Hg", "3g", 0.7325, 0, 0.5]], "relaxed_in": "r²SCAN", "starting_structure": "a measured one from the Crystallography Open Database"}, "values": {"plasma_frequency_eV": 3.38, "rms_fermi_velocity_1e5_m_per_s": 3.76, "resistivity_times_mean_free_path_1e-16_ohm_m2": 17.6, "lowest_plasma_frequency_eV": 2.82, "highest_plasma_frequency_eV": 4.29, "resistivity_times_mean_free_path_along_best_axis_1e-16_ohm_m2": 11.8, "resistivity_times_mean_free_path_along_worst_axis_1e-16_ohm_m2": 23.4}, "ground_state": {"method": "r²SCAN", "program": "our DFT code", "energy_above_hull_meV_per_atom": 0, "magnetic_order_without_4f_moments": "none"}, "notes_on_the_results": {"notes": ["The plasma frequency is 2.82 eV in the ab plane and 4.29 along c, with a root mean square of 3.38. On their own k-mesh, these sums have 0.69 states per eV and atom at the Fermi level.", "The resistivity times λ is 23.4 × 10⁻¹⁶ Ω m² in the ab plane and 11.8 along c, with a harmonic mean of 17.6."]}, "run_times": {"this_property": ["Our DFT code, r²SCAN single point with band energies, 2 runs (9 atoms, 250 k-points): 25 s (bands at 49 k-points) and 54 s (bands at 108 k-points) on 4 vCPUs (AMD EPYC).", "Our DFT code, r²SCAN single point with band energies, 3 runs (9 atoms, 250 k-points): from 18 s (bands at 247 k-points) to 25 s (bands at 320 k-points) on 16 vCPUs (AMD EPYC), summing to 65 s.", "BoltzTraP2, band interpolation and Boltzmann transport, 3 runs (9 atoms, 7 bands): from 3 s (108 irreducible k-points) to 5 s (247 irreducible k-points) on 4 vCPUs (AMD EPYC), summing to 12 s.", "Together these used 23 vCPU-minutes."]}}